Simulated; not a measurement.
{"property": "hyperfine couplings of a paramagnetic defect, as ESR and ENDOR would see them", "host": "4H-SiC", "formula": "SiC", "defect": "As on a site of Si next to vanadium (V, which isn't a vacancy) on a site of Si", "symbol": "As_Si–V_Si", "charge": 1, "spin_S": "1/2", "lies_on": "the hexagonal site of Si and the quasi-cubic site of Si", "method": "Every coupling is calculated by DFT, and not measured, in the plane-wave PAW program VASP 6.6.1 (a patched build), with the tensors as in Szász, Hornos, Marsman and Gali (Phys. Rev. B 88, 075202). Each is under its method's name: the screened hybrid HSE06; DD-PBE0, an unscreened hybrid with a share of 1/ε∞ = 0.151 of exact exchange (with ε∞ from r²SCAN in our DFT code); the meta-GGA r²SCAN; or the GGA PBEsol. With less exact exchange a trapped carrier tends to spread further. The cell has 160 sites, on r²SCAN's lattice from our DFT code, with the Γ point alone, a cutoff of 400 eV and the PAW files As_GW, C, Si_GW and V_pv. The starting structure and the spin came from an earlier search over sites, shapes and spins, in r²SCAN and HSE06 in our DFT code. HSE06 relaxed it at that spin, aiming at forces under 0.05 eV/Å. Each method was then made self-consistent at that one structure and spin, from HSE06's orbitals. To show the one k-point's error, which is probably smaller in the hybrids, PBEsol was also run on a 2×2×2 Monkhorst–Pack mesh. The contact term includes VASP's perturbative term for the core's polarisation at C and V, which VASP finds with a GGA's potential in every method. It leaves out the frozen core's polarisation at As and Si. The calculation is scalar-relativistic, with no spin–orbit coupling, and so has no g shift and no orbital term. It has no vibrations either. Nuclear spins, moments and abundances are from EasySpin's table, after Stone (IAEA INDC(NDS)-0658 and 0650). For V the quadrupole moment is from Stone's later table (INDC(NDS)-0833).", "lab_check": "For transition-metal guests' own nuclei, the method missed its check against 28 measured couplings: HSE06's median error in a coupling's size was 39%, with 8 within 30%. DD-PBE0's was 39%, r²SCAN's 51% and PBEsol's 48%. Even the 16 d³ and d⁵ ions of V to Fe, which have little orbital moment, were all too small in size in HSE06, by 30 to 57%. The 5 d⁷ and d⁸ ions of Co, Ni and Cu, whose orbital term is left out, were all too large, by 15 to 216%. For nuclei other than transition-metal guests' own, the method passed its check against 73 measured couplings of 45 centres: HSE06's median error in a coupling's size was 7%, with 65 within 30%. DD-PBE0's was 7%, r²SCAN's 10% and PBEsol's 19%. HSE06's median error in 16 measured quadrupole couplings' sizes was 8%, and 58 of 71 centres had the point group of their source's model. Signs weren't checked, and many of the measured values were read from abstracts or from others' tables. Another 8 measured centres have no finished calculation.", "known_error": "In tests in HSE06 on a few centres, the largest coupling of the atom with the most spin changed by up to 7% in a cell twice as large (5 centres, in SiC, AlN, Si₃N₄ and HfO₂), by up to 3% with a higher cutoff and finer grids (9 centres), and by under 1% when relaxed further (10). In the first two of those tests, weaker couplings changed by up to 11% and 6%. All of those were at the Γ point. For five more centres in smaller cells of InGaZnO₄, In₂O₃ and ZnO, three of them at a mean-value point, the higher cutoff and finer grids changed none by over 4%. In narrower gaps the spin reaches further, and the errors are larger: for Se⁺ in Si, in PBEsol, 512 sites on a mesh changed the nearest Si's coupling by about 20%, and a weaker one by over a factor of two. Each PAW file was tested on a few small radicals or free ions, against all-electron X2C in PySCF in the same functional, with the coupling's operator by our own code. Each isotope below has VASP's error in a for the worst test with s-like spin, and for the worst with pure p or d spin, whose a comes from polarisation alone, where there was such a test. Those errors are percentages of the all-electron HSE06 value, and a positive one lies on the side away from zero. With p or d spin, much of r²SCAN's and PBEsol's difference from HSE06 in a is this error in the core's treatment, so b and the atoms' spins compare the functionals more fairly. The field gradients weren't tested in that way. Quadrupole couplings of B, Zn, Ga, Ge and In may be somewhat off. Searching 61 defects again, with three times the random moves, found a lower state at 7 of their 183 stable charges (4%).", "definitions": "Couplings are for H = S·A·I, with the state's whole spin S, and include the sign of the isotope's magnetic moment. The isotropic part a is the contact term. The axial part b is half of the dipolar principal value of largest size, so an axial tensor has a + 2b along its axis and a − b across it. At g = 2, 28.0 MHz splits a line by 1 mT. Vzz is the electric field gradient's principal value of largest size, and η is |Vxx − Vyy|/|Vzz|. In the methods other than HSE06, b and Vzz are from the principal values whose axes lie nearest to HSE06's. An atom's spin is the net spin, in electrons, of all the space that is nearer to it than to any other atom, so a vacancy's is shared among its neighbours. The parts by angular momentum are those within its PAW sphere, which misses much of a diffuse orbital and can take in some of a neighbour's. Places are in Å from the defect's middle. They and the axes are in the Cartesian frame of the primitive cell below. A small v is a vacancy.", "notes": ["Spin lies in the d shell of V. Except in high-spin d⁵ and octahedral d³, the missing orbital term can change its couplings by up to a factor of three, or even their sign."], "structure_in_HSE06": {"in_words": "One As lies on a 4-fold site of Si, with 4 C at 1.91 to 1.93 Å. One V lies on a 4-fold site of Si, with 4 C at 1.94 to 2.02 Å. Those two atoms are 3.17 Å apart.", "atoms_as_element_x_y_z_spin": ["As 0.77 0.44 1.32 0.01", "V -0.77 -0.44 -1.32 1.01", "C -0.80 -0.46 0.70 -0.01", "C 2.33 -0.47 0.67 0.00", "C 0.76 2.25 0.67 0.00", "C 0.77 0.44 3.25 0.00", "C -0.80 1.42 -1.86 -0.03", "C 0.83 -1.40 -1.86 -0.03", "C -2.40 -1.39 -1.88 -0.01"]}, "spin_on_all_atoms_by_element": {"HSE06": {"As": 0.01, "C": -0.07, "Si": 0.05, "V": 1.01}, "DD-PBE0": {"As": 0.02, "C": -0.04, "Si": 0.06, "V": 0.97}, "r²SCAN": {"As": 0.02, "C": -0.04, "Si": 0.06, "V": 0.96}, "PBEsol": {"As": 0.02, "C": 0.01, "Si": 0.08, "V": 0.89}, "PBEsol on the mesh": {"As": 0.02, "C": 0.01, "Si": 0.07, "V": 0.89}}, "isotopes": {"⁵¹V": {"I": "7/2", "γ/2π_MHz/T": 11.213, "Q_barn": -0.052, "natural_abundance_percent": 99.75, "tests_on_radicals": {"with pure d spin": {"all_electron_a_in_HSE06_MHz": -278, "VASP's_error_percent": {"HSE06": 1, "PBEsol": 5}}}}, "⁷⁵As": {"I": "3/2", "γ/2π_MHz/T": 7.315, "Q_barn": 0.314, "natural_abundance_percent": 100.0, "tests_on_radicals": {"with s-like spin": {"all_electron_a_in_HSE06_MHz": 1127, "VASP's_error_percent": {"HSE06": 2, "r²SCAN": -3, "PBEsol": 3}}, "with pure p spin": {"all_electron_a_in_HSE06_MHz": -25.0, "VASP's_error_percent": {"HSE06": 43, "r²SCAN": 218, "PBEsol": -30}}, "VASP's_error_in_b_in_HSE06_percent": 1}}, "²⁹Si": {"I": "1/2", "γ/2π_MHz/T": -8.465, "natural_abundance_percent": 4.6832, "tests_on_radicals": {"with s-like spin": {"all_electron_a_in_HSE06_MHz": -416, "VASP's_error_percent": {"HSE06": 1, "r²SCAN": -5, "PBEsol": 2}}, "with pure p spin": {"all_electron_a_in_HSE06_MHz": -145, "VASP's_error_percent": {"HSE06": 3, "r²SCAN": -15, "PBEsol": 8}}, "VASP's_error_in_b_in_HSE06_percent": -1}}, "¹³C": {"I": "1/2", "γ/2π_MHz/T": 10.708, "natural_abundance_percent": 1.07, "tests_on_radicals": {"with s-like spin": {"all_electron_a_in_HSE06_MHz": 288, "VASP's_error_percent": {"HSE06": 1, "r²SCAN": 9, "PBEsol": 5}}, "with pure p spin": {"all_electron_a_in_HSE06_MHz": 83.2, "VASP's_error_percent": {"HSE06": 5, "r²SCAN": 40, "PBEsol": 19}}, "VASP's_error_in_b_in_HSE06_percent": 3}}}, "about_the_shells": "No symmetry was imposed on the runs. The approximate point group has those of the crystal's operations that keep the nearby atoms within 0.07 Å (0.2 Å in a flexible network, if its bonds match), and the main spins and their couplings within 15%, in HSE06 or on a mesh if one was run. Spins and tensors are averaged over it, since the supercell and its k-point often have less symmetry than the defect. Where they split like nuclei by more than that, the group found is too low. A shell is the nuclei of one element that lie about as far from the defect's middle and whose principal values match within about 5% of the largest, by symmetry or by chance. Its values are their mean, and its place, neighbours and axis are those of one of them. Only the defect's own atoms, those with the most spin and the most strongly coupled are given, and none that lies nearly as close to the defect's image in the next cell. The values are for one frozen structure, whose spin can be gathered on fewer atoms than ESR finds. A real centre that hops or tunnels between like distortions shows their average, and one on another of the host's sites may differ.", "approximate_point_group": "Cs", "shells": [{"nucleus": "⁵¹V", "count": 1, "role": "the defect's own and the one with the most spin in HSE06", "place_Å": "-0.77 -0.44 -1.32", "neighbours": "4 C at 1.94 to 2.02 Å", "spin_on_each_atom": {"HSE06": 1.012, "DD-PBE0": 0.973, "r²SCAN": 0.965, "PBEsol": 0.892, "PBEsol on the mesh": 0.891}, "spin_in_its_sphere_in_HSE06": {"s": 0.009, "d": 0.985}, "isotropic_a_MHz": {"HSE06": -65.8, "DD-PBE0": -63.2, "PBEsol": -59.7, "PBEsol on the mesh": -59.4}, "core's_part_of_a_in_HSE06_MHz": -250, "axial_b_MHz": {"HSE06": 86.6, "DD-PBE0": 83.3, "r²SCAN": 74.2, "PBEsol": 74.5, "PBEsol on the mesh": 74.9}, "principal_values_in_HSE06_MHz": [-211, 107, -94.3], "axis_of_b_in_HSE06": "0.69 0.40 -0.61", "quadrupole_coupling_eQVzz/h_MHz": {"HSE06": 8.75, "DD-PBE0": 8.34, "r²SCAN": 7.62, "PBEsol": 7.31, "PBEsol on the mesh": 7.31}, "η_in_HSE06": 0.11}, {"nucleus": "⁷⁵As", "count": 1, "role": "the defect's own", "place_Å": "0.77 0.44 1.32", "from_the_nearest_atom_with_the_most_spin_Å": 3.17, "neighbours": "4 C at 1.91 to 1.93 Å", "spin_on_each_atom": {"HSE06": 0.014, "DD-PBE0": 0.016, "r²SCAN": 0.019, "PBEsol": 0.021, "PBEsol on the mesh": 0.022}, "spin_in_its_sphere_in_HSE06": {"s": 0.005, "p": 0.009}, "isotropic_a_MHz": {"HSE06": 123, "DD-PBE0": 150, "r²SCAN": 188, "PBEsol": 247, "PBEsol on the mesh": 249}, "axial_b_MHz": {"HSE06": 6.73, "DD-PBE0": 6.94, "r²SCAN": 7.6, "PBEsol": 7.13, "PBEsol on the mesh": 7.23}, "principal_values_in_HSE06_MHz": [136, 116, 115], "axis_of_b_in_HSE06": "0.81 0.47 0.34", "quadrupole_coupling_eQVzz/h_MHz": {"HSE06": -11.2, "DD-PBE0": -11.3, "r²SCAN": -11.6, "PBEsol": -10.6, "PBEsol on the mesh": -13.7}, "η_in_HSE06": 0.39}, {"nucleus": "²⁹Si", "count": 1, "place_Å": "-2.34 -1.35 -3.75", "from_the_nearest_atom_with_the_most_spin_Å": 3.04, "neighbours": "4 C at 1.87 to 1.90 Å", "spin_on_each_atom": {"HSE06": 0.011, "DD-PBE0": 0.012, "r²SCAN": 0.013, "PBEsol": 0.014, "PBEsol on the mesh": 0.013}, "spin_in_its_sphere_in_HSE06": {"s": 0.004, "p": 0.007}, "isotropic_a_MHz": {"HSE06": -39.3, "DD-PBE0": -42.6, "r²SCAN": -47.2, "PBEsol": -51.1, "PBEsol on the mesh": -49.1}, "axial_b_MHz": {"HSE06": -2.53, "DD-PBE0": -2.56, "r²SCAN": -2.61, "PBEsol": -2.57, "PBEsol on the mesh": -2.55}, "principal_values_in_HSE06_MHz": [-44.3, -37.0, -36.5], "axis_of_b_in_HSE06": "0.15 0.08 0.99"}, {"nucleus": "²⁹Si", "count": 2, "place_Å": "0.76 -3.15 -1.21", "from_the_nearest_atom_with_the_most_spin_Å": 3.11, "neighbours": "4 C at 1.86 to 1.89 Å", "spin_on_each_atom": {"HSE06": 0.008, "DD-PBE0": 0.009, "r²SCAN": 0.01, "PBEsol": 0.011, "PBEsol on the mesh": 0.01}, "spin_in_its_sphere_in_HSE06": {"s": 0.003, "p": 0.005, "d": -0.001}, "isotropic_a_MHz": {"HSE06": -25.5, "DD-PBE0": -27.2, "r²SCAN": -31.0, "PBEsol": -32.8, "PBEsol on the mesh": -28.1}, "axial_b_MHz": {"HSE06": -1.73, "DD-PBE0": -1.79, "r²SCAN": -1.89, "PBEsol": -1.93, "PBEsol on the mesh": -1.93}, "principal_values_in_HSE06_MHz": [-28.9, -24.0, -23.5], "axis_of_b_in_HSE06": "0.00 0.96 -0.29"}, {"nucleus": "¹³C", "count": 1, "place_Å": "-0.80 -0.46 0.70", "from_the_nearest_atom_with_the_most_spin_Å": 2.02, "neighbours": "2 Si at 1.90 Å, 1 As at 1.91 Å and 1 V at 2.02 Å", "spin_on_each_atom": {"HSE06": -0.009, "DD-PBE0": -0.004, "r²SCAN": -0.002, "PBEsol": 0.005, "PBEsol on the mesh": 0.006}, "spin_in_its_sphere_in_HSE06": {"s": -0.003, "p": -0.019}, "isotropic_a_MHz": {"HSE06": -21.2, "DD-PBE0": -18.7, "r²SCAN": -16.5, "PBEsol": -15.6, "PBEsol on the mesh": -15.0}, "core's_part_of_a_in_HSE06_MHz": 3.55, "axial_b_MHz": {"HSE06": 0.68, "DD-PBE0": 0.88, "r²SCAN": 1.03, "PBEsol": 1.05, "PBEsol on the mesh": 1.02}, "principal_values_in_HSE06_MHz": [-22.3, -21.4, -19.8], "axis_of_b_in_HSE06": "0.11 0.06 0.99"}, {"nucleus": "¹³C", "count": 2, "place_Å": "0.83 -1.40 -1.86", "from_the_nearest_atom_with_the_most_spin_Å": 1.94, "neighbours": "3 Si at 1.86 to 1.89 Å and 1 V at 1.94 Å", "spin_on_each_atom": {"HSE06": -0.025, "DD-PBE0": -0.019, "r²SCAN": -0.021, "PBEsol": -0.01, "PBEsol on the mesh": -0.01}, "spin_in_its_sphere_in_HSE06": {"s": -0.003, "p": -0.023}, "isotropic_a_MHz": {"HSE06": -18.4, "DD-PBE0": -15.9, "r²SCAN": -16.8, "PBEsol": -13.2, "PBEsol on the mesh": -13.2}, "core's_part_of_a_in_HSE06_MHz": 4.45, "axial_b_MHz": {"HSE06": 0.94, "DD-PBE0": 0.81, "r²SCAN": 1.02, "PBEsol": 0.69, "PBEsol on the mesh": 0.88}, "principal_values_in_HSE06_MHz": [-19.6, -19.0, -16.5], "axis_of_b_in_HSE06": "-0.14 0.81 -0.57"}, {"nucleus": "¹³C", "count": 1, "place_Å": "-2.40 -1.39 -1.88", "from_the_nearest_atom_with_the_most_spin_Å": 1.97, "neighbours": "3 Si at 1.87 Å and 1 V at 1.97 Å", "spin_on_each_atom": {"HSE06": -0.009, "DD-PBE0": -0.003, "r²SCAN": -0.001, "PBEsol": 0.006, "PBEsol on the mesh": 0.006}, "spin_in_its_sphere_in_HSE06": {"s": -0.003, "p": -0.016}, "isotropic_a_MHz": {"HSE06": -17.5, "DD-PBE0": -15.4, "r²SCAN": -12.9, "PBEsol": -13.1, "PBEsol on the mesh": -13.5}, "core's_part_of_a_in_HSE06_MHz": 2.88, "axial_b_MHz": {"HSE06": 1.67, "DD-PBE0": 1.57, "r²SCAN": 1.51, "PBEsol": 1.6, "PBEsol on the mesh": 1.53}, "principal_values_in_HSE06_MHz": [-19.5, -18.8, -14.1], "axis_of_b_in_HSE06": "-0.29 -0.16 0.94"}, {"nucleus": "²⁹Si", "count": 2, "place_Å": "-3.87 -0.45 -1.21", "from_the_nearest_atom_with_the_most_spin_Å": 3.11, "neighbours": "4 C at 1.87 to 1.89 Å", "spin_on_each_atom": {"HSE06": 0.004, "DD-PBE0": 0.004, "r²SCAN": 0.005, "PBEsol": 0.006, "PBEsol on the mesh": 0.006}, "spin_in_its_sphere_in_HSE06": {"s": 0.001, "p": 0.002}, "isotropic_a_MHz": {"HSE06": -10.4, "DD-PBE0": -10.9, "r²SCAN": -12.4, "PBEsol": -12.7, "PBEsol on the mesh": -11.6}, "axial_b_MHz": {"HSE06": -0.78, "DD-PBE0": -0.79, "r²SCAN": -0.75, "PBEsol": -0.82, "PBEsol on the mesh": -0.78}, "principal_values_in_HSE06_MHz": [-11.9, -9.86, -9.3], "axis_of_b_in_HSE06": "0.89 -0.46 0.00"}], "agreement_between_methods": {"about": "Each is against HSE06. The overlap is 1 − Σ|s − s′|/Σ(|s| + |s′|) over all atoms, and is 1 where their spins are the same. The counts and the mean are over the shells above that have a principal value of 5 MHz or more in HSE06, and the mean is of the changes' sizes, in the principal value whose axis lies nearest to that of HSE06's largest.", "DD-PBE0": {"overlap_of_the_atoms'_spins": 0.96, "shells_with_the_same_sign_of_a": "8 of 8", "same_strongest_shell": true, "mean_change_in_the_largest_principal_value_percent": 10}, "r²SCAN": {"overlap_of_the_atoms'_spins": 0.95, "shells_with_the_same_sign_of_a": "8 of 8", "same_strongest_shell": false, "mean_change_in_the_largest_principal_value_percent": 23}, "PBEsol": {"overlap_of_the_atoms'_spins": 0.89, "shells_with_the_same_sign_of_a": "8 of 8", "same_strongest_shell": false, "mean_change_in_the_largest_principal_value_percent": 31}}, "host_crystal": {"space_group": "P6_3mc", "primitive_cell_Å": ["3.0779 0.0000 0.0000", "-1.5390 2.6655 0.0000", "0.0000 0.0000 10.0772"], "supercell_matrix": [[0, 4, 0], [2, -1, -1], [-5, -2, 0]], "nearest_image_Å": 12.3}, "run_times": ["a rough start in PBEsol or PBEsol+U, an HSE06 relaxation, and the couplings in HSE06 and then in the three other methods, and in PBEsol on a mesh, in VASP (160 atoms): 6,913 s on 16 vCPUs (Intel Xeon)."]}